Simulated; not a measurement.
{"formula": "CaPdTeO6", "space_group": "P-31c", "property": "electronic permittivity and Born charges", "method": {"name": "HSE06 perturbation theory, with the ions held, on the structure from r²SCAN", "program": "dft", "known_error": "In our tests of HSE06 on 19 crystals without moments, the electronic permittivity was typically 2% from the measured one, and at worst 35% too low."}, "notes": ["The indices and the reflectance, at normal incidence, hold well below the gap and above the vibrations, and the polarisability is by Clausius and Mossotti's relation. A single permittivity is a mean over directions, and the single index and the reflectance follow from the mean electronic permittivity. The principal indices are listed lowest first, and the birefringence is their spread.", "Tensors have x along a and y in the plane of a and b, and a Born tensor is that of the atom at its site's listed position, with a row for each direction of the field.", "The structure's stability wasn't tested in HSE06.", "The values leave out spin–orbit coupling.", "The remaining notes are on the crystal's structure and ground state.", "In our tests on compounds of Rh, Ir, Pd, Pt or Au with oxygen or a halogen, the gap in r²SCAN was typically 30 to 50% narrower than HSE06's, which may itself be too wide."], "structure": {"cell": {"a": 5.162, "c": 10.092}, "sites": [["Ca", "2b", 0, 0, 0], ["Pd", "2c", "1/3", "2/3", 0.25], ["Te", "2d", "2/3", "1/3", 0.25], ["O", "12i", 0.0092, 0.3695, 0.6432]], "relaxed_in": "r²SCAN", "starting_structure": "a calculated one from the Alexandria database"}, "values": {"electronic_permittivity": 4.3, "refractive_index": 2.07, "principal_refractive_indices": [1.763, 2.213, 2.213], "birefringence": 0.45, "reflectance_below_the_gap": 0.122, "electronic_polarisability_Å3_per_formula_unit": 14.6, "electronic_permittivity_tensor": [[4.9, 0, 0], [0, 4.9, 0], [0, 0, 3.11]], "born_charges_e": [{"site": "Ca", "mean": 2.79, "tensor": [[2.53, 0.24, 0], [-0.24, 2.53, 0], [0, 0, 3.32]]}, {"site": "Pd", "mean": 2.86, "tensor": [[3.56, 0, 0], [0, 3.56, 0], [0, 0, 1.46]]}, {"site": "Te", "mean": 4.92, "tensor": [[6.22, 0, 0], [0, 6.22, 0], [0, 0, 2.32]]}, {"site": "O", "mean": -1.76, "tensor": [[-2.66, -0.63, 0.43], [-0.11, -1.44, -0.28], [0.37, -0.35, -1.18]]}]}, "ground_state": {"method": "r²SCAN", "program": "dft", "energy_above_hull_meV_per_atom": 0, "magnetic_order": "none"}, "run_times": {"this_property": ["HSE06 single point (18 atoms, 32 k-points): 23 s on 16 vCPUs (AMD EPYC).", "HSE06 DFPT permittivity and Born charges with their ground state (18 atoms, 32 k-points, further k-points of its own for the field's response): 68 s on 16 vCPUs (AMD EPYC).", "Together these used 24 vCPU-minutes."]}}